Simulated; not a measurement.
{"formula": "C11H14N2O3Pt", "space_group": "P-1", "property": "electric field gradients and quadrupole couplings", "method": {"name": "r²SCAN+rVV10", "program": "dft", "known_error": "In our tests on 74 crystals, 83 quadrupole couplings of various elements lay typically 10% from the measured ones, and within 25% four times in five, though small ones can be far off."}, "notes": ["The gradients are for atoms at rest. Vzz is the tensor's principal value of largest size. A coupling is the size of eQVzz/h, for the isotope's tabulated quadrupole moment Q (Stone, IAEA, INDC(NDS)-0833, 2021). A site's number counts its element's sites in the structure's order.", "Spin–orbit coupling is left out, which can move the gradients at and beside Pt. In our tests it moved some heavy elements' by next to nothing, and Bi's in Bi₂Se₃ by over half.", "Our tests had no ²H, and no ¹⁴N in a molecule. Where water or a CH₃, NH₃ or NH₄ group turns, a measured coupling is an average, and can be far smaller."], "caution": "Some of these results are doubtful; see the notes after them.", "structure": {"cell": {"a": 7.105, "b": 9.125, "c": 9.878, "alpha": 83.74, "beta": 75.94, "gamma": 68.97}, "sites": [["N", "2i", 0.0778, 0.3896, 0.2408], ["N", "2i", 0.1597, 0.5966, 0.0562], ["H", "2i", 0.0623, 0.9456, 0.6637], ["H", "2i", 0.1262, 0.0851, 0.5362], ["H", "2i", 0.0759, 0.6308, 0.5817], ["H", "2i", 0.1192, 0.8609, 0.3545], ["H", "2i", 0.1092, 0.8279, 0.9922], ["H", "2i", 0.2547, 0.0909, 0.1959], ["H", "2i", 0.2873, 0.1249, 0.0123], ["H", "2i", 0.3471, 0.7657, 0.7634], ["H", "2i", 0.4135, 0.1747, 0.4369], ["H", "2i", 0.4818, 0.1212, 0.0971], ["H", "2i", 0.4813, 0.1387, 0.6011], ["H", "2i", 0.4643, 0.2754, 0.8707], ["H", "2i", 0.4646, 0.5174, 0.3015], ["H", "2i", 0.4237, 0.7334, 0.5259], ["Pt", "2i", 0.0479, 0.3633, 0.7446], ["C", "2i", 0.0433, 0.0695, 0.6425], ["C", "2i", 0.1215, 0.1332, 0.7445], ["C", "2i", 0.1919, 0.7069, 0.9622], ["C", "2i", 0.2123, 0.3276, 0.1295], ["C", "2i", 0.2553, 0.3673, 0.5722], ["C", "2i", 0.2559, 0.4428, 0.0233], ["C", "2i", 0.3148, 0.1562, 0.1079], ["C", "2i", 0.3257, 0.6702, 0.8329], ["C", "2i", 0.3896, 0.3989, 0.8942], ["C", "2i", 0.4449, 0.228, 0.5193], ["C", "2i", 0.428, 0.5138, 0.7985], ["O", "2i", 0.0351, 0.2912, 0.3466], ["O", "2i", 0.2154, 0.0411, 0.8263], ["O", "2i", 0.2455, 0.4941, 0.5075]], "relaxed_in": "r²SCAN+rVV10", "starting_structure": "a measured one from the Crystallography Open Database"}, "values": {"sites": {"N1": {"Vzz_1e21_V_per_m2": -7.82, "asymmetry": 0.92, "Vzz_axis": "at 37° to its shortest bond (to C)", "isotope": "14N", "quadrupole_coupling_size_MHz": 3.86, "highest_NQR_line_MHz": 3.79}, "N2": {"Vzz_1e21_V_per_m2": -5.15, "asymmetry": 0.07, "Vzz_axis": "at 56° to its shortest bond (to C)", "isotope": "14N", "quadrupole_coupling_size_MHz": 2.54, "highest_NQR_line_MHz": 1.95}, "H1": {"Vzz_1e21_V_per_m2": 2.73, "asymmetry": 0.01, "isotope": "2H", "quadrupole_coupling_size_MHz": 0.189, "highest_NQR_line_MHz": 0.142}, "H2": {"Vzz_1e21_V_per_m2": 2.79, "asymmetry": 0.03, "isotope": "2H", "quadrupole_coupling_size_MHz": 0.193, "highest_NQR_line_MHz": 0.146}, "H3": {"Vzz_1e21_V_per_m2": 1.75, "asymmetry": 0.35, "isotope": "2H", "quadrupole_coupling_size_MHz": 0.121, "highest_NQR_line_MHz": 0.101}, "H4": {"Vzz_1e21_V_per_m2": 2.8, "asymmetry": 0.03, "isotope": "2H", "quadrupole_coupling_size_MHz": 0.194, "highest_NQR_line_MHz": 0.146}, "H5": {"Vzz_1e21_V_per_m2": 2.77, "asymmetry": 0.06, "isotope": "2H", "quadrupole_coupling_size_MHz": 0.192, "highest_NQR_line_MHz": 0.147}, "H6": {"Vzz_1e21_V_per_m2": 2.84, "asymmetry": 0.03, "isotope": "2H", "quadrupole_coupling_size_MHz": 0.196, "highest_NQR_line_MHz": 0.149}, "H7": {"Vzz_1e21_V_per_m2": 2.56, "asymmetry": 0.03, "isotope": "2H", "quadrupole_coupling_size_MHz": 0.177, "highest_NQR_line_MHz": 0.134}, "H8": {"Vzz_1e21_V_per_m2": 2.87, "asymmetry": 0.03, "isotope": "2H", "quadrupole_coupling_size_MHz": 0.198, "highest_NQR_line_MHz": 0.15}, "H9": {"Vzz_1e21_V_per_m2": 2.76, "asymmetry": 0.0, "isotope": "2H", "quadrupole_coupling_size_MHz": 0.191, "highest_NQR_line_MHz": 0.143}, "H10": {"Vzz_1e21_V_per_m2": 2.71, "asymmetry": 0.03, "isotope": "2H", "quadrupole_coupling_size_MHz": 0.187, "highest_NQR_line_MHz": 0.142}, "H11": {"Vzz_1e21_V_per_m2": 2.81, "asymmetry": 0.03, "isotope": "2H", "quadrupole_coupling_size_MHz": 0.194, "highest_NQR_line_MHz": 0.147}, "H12": {"Vzz_1e21_V_per_m2": 2.88, "asymmetry": 0.07, "isotope": "2H", "quadrupole_coupling_size_MHz": 0.199, "highest_NQR_line_MHz": 0.153}, "H13": {"Vzz_1e21_V_per_m2": 2.67, "asymmetry": 0.05, "isotope": "2H", "quadrupole_coupling_size_MHz": 0.184, "highest_NQR_line_MHz": 0.14}, "H14": {"Vzz_1e21_V_per_m2": 2.77, "asymmetry": 0.02, "isotope": "2H", "quadrupole_coupling_size_MHz": 0.191, "highest_NQR_line_MHz": 0.144}, "Pt": {"Vzz_1e21_V_per_m2": null}, "C1": {"Vzz_1e21_V_per_m2": -0.53, "asymmetry": 0.54}, "C2": {"Vzz_1e21_V_per_m2": 5.77, "asymmetry": 0.29}, "C3": {"Vzz_1e21_V_per_m2": 3.08, "asymmetry": 0.95}, "C4": {"Vzz_1e21_V_per_m2": 1.9, "asymmetry": 0.75}, "C5": {"Vzz_1e21_V_per_m2": 5.92, "asymmetry": 0.38}, "C6": {"Vzz_1e21_V_per_m2": -2.25, "asymmetry": 0.8}, "C7": {"Vzz_1e21_V_per_m2": 1.29, "asymmetry": 0.27}, "C8": {"Vzz_1e21_V_per_m2": 3.15, "asymmetry": 0.11}, "C9": {"Vzz_1e21_V_per_m2": 3.01, "asymmetry": 0.17}, "C10": {"Vzz_1e21_V_per_m2": -0.5, "asymmetry": 0.86}, "C11": {"Vzz_1e21_V_per_m2": 4.09, "asymmetry": 0.11}, "O1": {"Vzz_1e21_V_per_m2": 21.0, "asymmetry": 0.42, "isotope": "17O", "quadrupole_coupling_size_MHz": 13.0, "highest_NQR_line_MHz": 3.78}, "O2": {"Vzz_1e21_V_per_m2": -15.8, "asymmetry": 0.19, "isotope": "17O", "quadrupole_coupling_size_MHz": 9.77, "highest_NQR_line_MHz": 2.91}, "O3": {"Vzz_1e21_V_per_m2": -12.9, "asymmetry": 0.09, "isotope": "17O", "quadrupole_coupling_size_MHz": 7.97, "highest_NQR_line_MHz": 2.39}}}, "ground_state": {"method": "r²SCAN+rVV10", "program": "dft", "energy_above_hull_meV_per_atom": 245, "magnetic_order": "none"}, "notes_on_the_results": {"notes": ["In 10²¹ V/m², Vzz comes out as +47.0 (asymmetry 0.38) at Pt. That isn't given as a value, since it's what is left of large parts that cancel, on which our codes have disagreed.", "By Löwdin's projections, N1's p orbital along the axis of Vzz holds 1.47 electrons, and the two across it 1.11 each on average; N2's p orbital along the axis of Vzz holds 1.51 electrons, and the two across it 1.22 each on average. These counts move charge from anions to cations, so they compare only between sites with like neighbours, and to about 0.03 electron. In our tests such counts followed large changes of a gradient, but not always those of about 10%.", "Where the asymmetry is near 1, Vzz's sign and axis say little.", "The remaining notes are on the crystal's structure and ground state.", "Its volume ends 6% smaller and its cell's a ends 7% shorter than in the measured structure from which it began. The calculation leaves out thermal and zero-point expansion.", "In our tests on crystals of molecules, so narrow a gap in r²SCAN+rVV10 was typically 25 to 40% narrower than HSE06's."]}, "run_times": {"this_property": ["r²SCAN+rVV10 single point with electric field gradients (62 atoms, 80 k-points): 37 s on 16 vCPUs (Intel Xeon).", "r²SCAN+rVV10 single point (62 atoms, 80 k-points): 65 s on 16 vCPUs (Intel Xeon).", "Together these used 27 vCPU-minutes."]}}